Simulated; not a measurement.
{"formula": "C10H16CaCuO10", "space_group": "P-1", "property": "magnetic ground state among collinear orders", "method": {"name": "r²SCAN+rVV10", "program": "dft", "known_error": "On insulators without a U in our tests, it told rightly whether a magnet has a net moment or is an antiferromagnet in 124 of 135, missed measured ordered moments by 0.4 μB on average, and gave an order to 9 of 22 that really have none. Its competing phases and elements may have used any of our builds. Put on one zero, their energies agreed within 0.13 meV per atom in nine of ten, but about one magnetic run in fifty ended in another state."}, "notes": ["The moments are spins alone, and a site's is that within a sphere whose radius is about 0.4 of its atom's shortest bond.", "A label such as O5 counts that element's sites, in the structure's order.", "r²SCAN binds monovalent Cu in oxides too weakly against divalent Cu and the metal, by about 0.1 eV for each Cu atom in our test against measurement. So it makes Cu₂O unstable against CuO and Cu, though the real one is stable.", "This is the lowest state found from 22 collinear starts.", "Without a U, the gap in r²SCAN+rVV10 of a compound with moments on an open d shell can be several times too narrow."], "caution": "Some of these results are doubtful; see the notes after them.", "values": {"magnetic_order": "ferromagnetic", "kind_of_order_is_decided_in_this_method": false, "net_moment_μB_per_formula_unit": 1.0, "magnetisation_T": 0.033, "site_moments_μB": {"Cu": 0.66, "O5": 0.05, "O6": 0.06, "O7": 0.06, "O9": 0.05}}, "structure": {"cell": {"a": 8.713, "b": 9.526, "c": 9.571, "alpha": 79.26, "beta": 67.62, "gamma": 74.51}, "sites": [["Ca", "2i", -0.0031, 0.2461, 0.2441], ["Cu", "2i", 0.1818, 0.1179, 0.7903], ["H", "2i", 0.1388, 0.8889, 0.4194], ["H", "2i", 0.1504, 0.9732, 0.5364], ["H", "2i", 0.1562, 0.5048, 0.0401], ["H", "2i", 0.1645, 0.3811, 0.953], ["H", "2i", 0.2414, 0.5247, 0.3698], ["H", "2i", 0.1815, 0.7025, 0.2021], ["H", "2i", 0.4254, 0.3996, 0.2717], ["H", "2i", 0.4367, 0.5117, 0.3933], ["H", "2i", 0.3792, 0.6154, 0.0767], ["H", "2i", 0.3724, 0.737, 0.1993], ["H", "2i", 0.4586, 0.1497, 0.6197], ["H", "2i", 0.4828, 0.9542, 0.8207], ["H", "2i", 0.4512, 0.1269, 0.023], ["H", "2i", 0.4467, 0.238, 0.1515], ["H", "2i", 0.4564, 0.8315, 0.5805], ["H", "2i", 0.4325, 0.7093, 0.4779], ["C", "2i", 0.2036, 0.2433, 0.491], ["C", "2i", 0.217, 0.4063, 0.659], ["C", "2i", 0.2131, 0.8146, 0.9073], ["C", "2i", 0.2071, 0.9866, 0.08], ["C", "2i", 0.3146, 0.3338, 0.5103], ["C", "2i", 0.3566, 0.4497, 0.378], ["C", "2i", 0.3004, 0.8432, 0.0076], ["C", "2i", 0.3087, 0.7166, 0.129], ["C", "2i", 0.4799, 0.2293, 0.5196], ["C", "2i", 0.482, 0.8603, 0.9059], ["O", "2i", 0.1446, 0.8768, 0.5202], ["O", "2i", 0.1601, 0.4007, 0.0514], ["O", "2i", 0.1644, 0.2685, 0.3763], ["O", "2i", 0.1757, 0.6946, 0.9214], ["O", "2i", 0.1718, 0.1037, -0.0039], ["O", "2i", 0.1696, 0.3227, 0.7827], ["O", "2i", 0.1592, 0.1398, 0.5951], ["O", "2i", 0.1881, 0.5406, 0.6572], ["O", "2i", 0.1819, 0.9144, 0.8047], ["O", "2i", 0.1707, 0.9926, 0.2176]], "relaxed_in": "r²SCAN+rVV10", "starting_structure": "a measured one from the Crystallography Open Database"}, "ground_state": {"method": "r²SCAN+rVV10", "program": "dft", "energy_above_hull_meV_per_atom": 120}, "notes_on_the_results": {"notes": ["The lowest orders that were compared lie within 1 meV per magnetic atom of each other, so in this method the crystal would order only below about 10 K, if at all, unless other pairs of spins couple more strongly.", "The crystal's relaxation moved far from the starting structure.", "Its volume ends 6% smaller than in the measured structure from which it began. The calculation leaves out thermal and zero-point expansion.", "The magnetic order is undecided, since the lowest states are too close to rank with confidence. One of them has opposed spins and no net moment, and the values are for another."]}}